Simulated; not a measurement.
{"formula": "AlVO4", "space_group": "C2/m", "property": "Seebeck coefficient against doping and temperature", "of": {"carriers": "holes"}, "method": {"name": "Boltzmann equation at a constant relaxation time, on HSE06's bands with spin–orbit coupling, as our own script fitted them to its levels and r²SCAN's", "program": "The DFT code and BoltzTraP2 26.3.1", "known_error": "In our only tests with gaps over 1 eV in r²SCAN, on three oxides and TiCoSb, whose gaps reach 2.2 eV, it fell short of all 14 measured coefficients, typically by a third."}, "notes": ["BoltzTraP2 interpolated the bands from 350 k-points that symmetry leaves distinct, and misses further points near the edges by about 3 meV.", "Each mass is that of one parabolic band with as many holes and the same conductivity or Seebeck coefficient.", "The values without an axis are for grains of all orientations side by side. In so low a symmetry the axes are the conductivity's principal ones, which are found anew at each doping and temperature.", "While one sign of carrier conducts, the coefficient depends on how the relaxation time changes with energy, and not on its length. The second set of values has scattering in proportion to the density of states, which in doped crystals missed measurements by more, nearly always falling short, and sometimes had the wrong sign.", "Doping only moves the Fermi level in the static crystal's bands, which is crude at 10²¹ per cm³. Phonon drag and polarons are left out, and whether the crystal can be so doped or so heated isn't calculated.", "The remaining notes are on the crystal's structure and ground state.", "In our tests on thirteen oxides of pentavalent V, the gap in r²SCAN was from 13% narrower than the measured one to 30% wider, and more often wider."], "caution": "Some of these results are doubtful; see the notes after them.", "values": {"net_doping_per_cm3": [1e+18, 1e+19, 1e+20, 1e+21], "seebeck_coefficient_microvolt_per_K": {"300 K": [765, 567, 370, 179], "600 K": [832, 634, 435, 238], "900 K": [870, 672, 474, 276]}, "seebeck_coefficient_with_scattering_by_density_of_states_microvolt_per_K": {"300 K": [699, 501, 307, 143], "600 K": [800, 601, 404, 213], "900 K": [846, 648, 450, 254]}, "seebeck_coefficient_by_axis_microvolt_per_K": {"best conducting": {"300 K": [775, 577, 379, 186], "600 K": [835, 637, 439, 241], "900 K": [866, 668, 469, 271]}, "second": {"300 K": [735, 537, 340, 154], "600 K": [822, 624, 426, 234], "900 K": [880, 681, 483, 289]}, "third": {"300 K": [785, 587, 389, 193], "600 K": [835, 636, 438, 238], "900 K": [870, 672, 474, 275]}}, "conductivity_over_relaxation_time_1e18_per_ohm_m_s": {"300 K": [0.0078, 0.078, 0.78, 7.4], "600 K": [0.0065, 0.065, 0.64, 6.2], "900 K": [0.0056, 0.056, 0.55, 5.4]}, "conductivity_over_relaxation_time_by_axis_1e18_per_ohm_m_s": {"best conducting": {"300 K": [0.012, 0.12, 1.2, 12], "600 K": [0.011, 0.11, 1.1, 11], "900 K": [0.0093, 0.093, 0.93, 9.0]}, "second": {"300 K": [0.007, 0.07, 0.68, 5.9], "600 K": [0.0049, 0.049, 0.48, 4.5], "900 K": [0.0042, 0.042, 0.42, 4.0]}, "third": {"300 K": [0.0041, 0.041, 0.41, 4.2], "600 K": [0.0037, 0.037, 0.37, 3.6], "900 K": [0.0032, 0.032, 0.32, 3.1]}}, "fermi_level_below_the_valence_band_top_eV": {"300 K": [-0.16, -0.1, -0.04, 0.03], "600 K": [-0.38, -0.27, -0.15, -0.02], "900 K": [-0.62, -0.45, -0.27, -0.08]}, "conductivity_mass_in_electron_masses": {"300 K": [3.6, 3.6, 3.6, 3.8], "600 K": [4.4, 4.4, 4.4, 4.5], "900 K": [5.1, 5.1, 5.1, 5.2]}, "seebeck_mass_in_electron_masses": {"300 K": [8.2, 8.2, 8.2, 8.0], "600 K": [6.9, 6.9, 6.9, 6.7], "900 K": [6.2, 6.2, 6.2, 6.0]}, "highest_power_factor_over_relaxation_time_1e10_W_per_m_K2_s": {"300 K": 24, "600 K": 35, "900 K": 41}, "doping_at_that_power_factor_per_cm3": {"300 K": 1e+21, "600 K": 1e+21, "900 K": 1e+21}, "seebeck_coefficient_at_that_power_factor_microvolt_per_K": {"300 K": 179, "600 K": 238, "900 K": 276}, "gap_of_these_bands_eV": 3.87}, "structure": {"cell": {"a": 11.665, "b": 3.601, "c": 6.372, "beta": 107.87}, "sites": [["Al", "4i", 0.2053, 0, 0.3179], ["V", "4i", 0.1012, 0, 0.7386], ["O", "4i", 0.0515, 0, 0.3465], ["O", "4i", 0.1405, 0, 0.0088], ["O", "4i", 0.2616, 0, 0.6476], ["O", "4i", 0.3667, 0, 0.3027]], "relaxed_in": "r²SCAN", "starting_structure": "a calculated one from the Alexandria database"}, "ground_state": {"method": "r²SCAN", "program": "dft", "energy_above_hull_meV_per_atom": 11, "magnetic_order": "none"}, "notes_on_the_results": {"notes": ["The bands are r²SCAN's, corrected by a fit to HSE06's own levels at 58 k-points. Near the edges the fit misses a point that is left out of it by about 3 meV, on average.", "The bands have a gap of 3.87 eV, against a gap of 2.74 eV in r²SCAN with spin–orbit coupling.", "Within 0.3 eV of their top, the valence bands have maxima at a point near k = (1, 0.43, −0.5) (2 valleys), at the zone-boundary point k = (1, 0, −0.5) (one valley, 0.03 eV lower), at a point near k = (1, 0.26, −0.5) (2 valleys, 0.15 eV lower) and at a point near k = (0.19, 0.39, −0.03) (2 valleys, 0.17 eV lower). Here k is in the reciprocal axes of the conventional cell. Valleys with a barrier of under 15 meV between them count as one.", "The highest power factor is sought among the dopings of 10¹⁷ to 10²¹ per cm³ that give the coefficient the carriers' own sign, and leave the Fermi level within 0.5 eV of the gap. At 300, 600 and 900 K it is still rising at one of those limits.", "The remaining notes are on the crystal's structure and ground state.", "The crystal lies 11 meV per atom above another structure of this formula, one from the Materials Project in space group P-1."]}, "run_times": {"this_property": ["r²SCAN+SOC single point with band energies, 5 runs (12 atoms, 80 k-points): from 8 s (bands at 13 k-points) to 21 s (bands at 150 k-points) on 16 vCPUs (AMD EPYC), summing to 71 s.", "Gaussian-process model of a hybrid's correction to the bands, 3 runs: 3 s each on 4 vCPUs (AMD EPYC), summing to 9 s.", "HSE06+SOC single point with band energies, 2 runs (12 atoms, 36 k-points, light settings): 56 s (bands at 25 k-points) and 56 s (bands at 20 k-points) on 16 vCPUs (AMD EPYC).", "BoltzTraP2, band interpolation and Boltzmann transport (12 atoms, 12 bands, 350 irreducible k-points): 9 s on 4 vCPUs (AMD EPYC).", "BoltzTraP2, band interpolation and search for valleys (12 atoms, 12 bands, 350 irreducible k-points): 4 s on 4 vCPUs (AMD EPYC).", "Together these used 50 vCPU-minutes."]}}